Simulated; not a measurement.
{"formula": "YCrIn5", "space_group": "P4/mmm", "property": "orbital make-up of the electronic states", "method": {"name": "r²SCAN, with Löwdin's projections of the states", "program": "our DFT code", "known_error": "In our tests on 61 crystals, our DFT code and VASP agreed within 0.05 eV on a centre and 1 point on a share nine times in ten, but another choice of orbitals often changes a share by 10 to 60% of itself, and typically moves a centre by 0.1 eV, or by 0.3 for an early metal's d and 0.7 for a metal's p."}, "notes": ["Our DFT code projects the states on free atoms' orbitals, made orthogonal by Löwdin's method, and our own script averages over energy, so counts and shares are approximate.", "A shell's centre is the mean energy of the middle 80% of its filled states, over all its element's atoms, and its marks are the means around their 10% and 90% points. Its count includes its share of the bonds, so a formally empty shell has one too.", "Energies are from the Fermi level, and states are counted down to −17 eV. A shell may have gaps between its marks, so its centre is a mean and needn't be a level. Weight in a distant band can pull a mark far out, and the centre too.", "Densities of states are of both spins, and are converged to about 5%, except beside narrow peaks and in dips. Those at the Fermi level are averaged over about 0.1 eV, so beside a steep edge they take in its tail.", "The rest of the states lies in shells that aren't named, such as most elements' outer s, or in no orbital, as between the atoms. Most metals' empty p shells aren't projected on, so their neighbours' counts and shares take in part of that weight.", "The d shell of Y is wide enough to take in part of the neighbours' states, so its weight in the filled states and at the Fermi level can be too high.", "These states are calculated without spin–orbit coupling, which would split In 5p.", "The remaining notes are on the crystal's structure and ground state.", "r²SCAN puts the magnetic metals Cr, Fe and Co too low in energy beside many of their compounds, so one that has been made can seem unstable, most of all where that element is among its competing phases.", "r²SCAN can give a metal moments that are too large, or that the real one lacks, and can choose the wrong order."], "values": {"filled_shells": {"Y 4d": {"electrons_per_atom": 2.3, "centre_eV": -2.43, "lower_mark_eV": -6.1, "upper_mark_eV": -0.6}, "Cr 3d": {"electrons_per_atom": 5.1, "centre_eV": -2.1, "lower_mark_eV": -3.7, "upper_mark_eV": -1.0}, "In 5s": {"electrons_per_atom": 1.1, "centre_eV": -5.73, "lower_mark_eV": -8.5, "upper_mark_eV": -2.2}, "In 5p": {"electrons_per_atom": 2.0, "centre_eV": -3.2, "lower_mark_eV": -7.2, "upper_mark_eV": -0.8}}, "states_at_the_fermi_level_per_eV_per_atom": 0.37, "mean_states_per_eV_per_atom_in_ranges_from_the_fermi_level": {"−1.5 to 0 eV": 0.44, "−0.3 to 0 eV": 0.31, "0 to 0.3 eV": 0.49, "0 to 1.5 eV": 0.5}, "shares_at_the_fermi_level_percent": {"In 5p": 46, "Cr 3d": 19, "Y 4d": 16, "In 5s": 14, "the rest": 4}, "states_at_the_fermi_level_per_eV_per_atom_of_its_element": {"Y 4d": 0.42, "Cr 3d": 0.5, "In 5s": 0.074, "In 5p": 0.24}}, "structure": {"cell": {"a": 4.706, "c": 7.555}, "sites": [["Y", "1a", 0, 0, 0], ["Cr", "1b", 0, 0, 0.5], ["In", "1c", 0.5, 0.5, 0], ["In", "4i", 0, 0.5, 0.296]], "relaxed_in": "r²SCAN", "starting_structure": "a calculated one from the Alexandria database"}, "ground_state": {"method": "r²SCAN", "program": "our DFT code", "energy_above_hull_meV_per_atom": 15, "magnetic_order": "ferromagnetic"}, "notes_on_the_results": {"notes": ["Within 1.5 eV of the Fermi level the density of states, per eV and atom and averaged over about 0.1 eV, is highest (0.79) at the lower end of that range. Within 1.5 eV of the Fermi level it is lowest (0.29) at −0.25 eV."]}, "run_times": {"this_property": ["Our DFT code, r²SCAN single point with density of states (7 atoms, 320 k-points, 1,764-point k-mesh for the density of states, spin-polarised): 15 s on 16 vCPUs (AMD EPYC)."]}}